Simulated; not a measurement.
{"formula": "BaGaF5", "space_group": "P2_12_12_1", "property": "point defect", "of": {"defect": "Si on Ga's site"}, "method": {"name": "r²SCAN supercell at one k-point, searched from several starting structures in PBEsol, relaxed in VASP, given its energies by single points in our DFT code, corrected for its size, and set against HSE06's band edges", "program": "VASP 6.6.1 for the supercells' structures, with our DFT code for their energies, our DFT code for the band edges and the permittivity, and pydefect 0.10.1 for the correction", "known_error": "Twenty donors' levels were 0.15 eV from measured ones on average, but the seven deeper than 0.1 eV were 0.4 off and the worst 1.4; formation energies were 0.5 eV off for Schottky and Frenkel pairs, nearly all in halides, and a like calculation of neutral oxygen vacancies was 0.8 eV off. All those tests but the oxygen vacancies' had VASP's energies for the supercells, and not our DFT code's. The cells weren't relaxed again in our DFT code, which would usually change the energies only slightly. A capture's relaxation and emission peak are more sensitive to that."}, "notes": ["Charges from +1 to −1 were calculated, in a supercell of 112 atoms whose images lie 11.4 Å apart. There, at one mean-value k-point, away from Γ, VASP relaxed eleven defect structures with PBEsol, and then, with r²SCAN, the best at each charge that the defect held. A relaxation stops, often at its first step in the second functional, once it is predicted to gain under 4 meV more in the first or 8 meV in the second, and that gain is counted. One that runs out of steps may have up to 50 meV left. The size correction (after Kumagai and Oba) uses a static permittivity of 8.8 to 9.1 by axis.", "The remaining notes are on the crystal's structure and ground state.", "The gap of a halide in r²SCAN is typically 25 to 35% too narrow, by our tests."], "caution": "Some of these results are doubtful; see the notes after them.", "structure": {"cell": {"a": 4.93, "b": 5.679, "c": 13.933}, "sites": [["Ba", "4a", 0.2243, 0.1561, 0.1586], ["Ga", "4a", 0.1802, 0.1428, 0.4152], ["F", "4a", 0.0158, 0.8619, 0.002], ["F", "4a", 0.0356, 0.8945, 0.4846], ["F", "4a", 0.1189, 0.648, 0.1701], ["F", "4a", 0.1612, 0.0731, 0.8295], ["F", "4a", 0.1905, 0.6018, 0.8447]], "relaxed_in": "r²SCAN", "starting_structure": "a measured one from the Crystallography Open Database"}, "values": {"host_band_gap_eV": 8.54, "stable_charges": [1, 0], "further_charges_may_be_stable": true, "transition_levels": [{"charges": "+1/0", "above_valence_band_eV": 6.56, "below_conduction_band_eV": 1.98, "kind": "electron localised at the defect"}], "formation_energy_with_fermi_level_at_valence_band_top_eV": {"+1": -5.16, "0": 1.4, "-1": 10.52}, "formation_energy_with_fermi_level_in_mid_gap_eV": -0.89, "growth_for_these_energies": {"favours_the_defect": "most", "chemical_potentials_from_elements_at_0_K_eV": {"Si": -1.98, "Ga": 0.0}, "in_equilibrium_with": ["elemental Ga", "solid BaF₂ from the Materials Project", "solid BaSiF₆ from the Materials Project"]}, "unpaired_electrons": {"+1": 0, "0": 1}, "capture_of_a_carrier": {"charge_before": 0, "captures": "hole", "zero_phonon_line_eV": 6.56, "relaxation_energy_eV": 2.69, "mean_phonon_energy_meV": 45, "huang_rhys_factor": 59.8, "classical_barrier_to_nonradiative_capture_eV": 1.39, "emission_peak_if_radiative_eV": 3.87, "emission_width_at_300_K_eV": 0.98}}, "ground_state": {"method": "r²SCAN", "program": "our DFT code", "energy_above_hull_meV_per_atom": 0, "magnetic_order": "none"}, "notes_on_the_results": {"notes": ["Aligned by the mean electrostatic potential, HSE06's valence-band top lies 1.07 eV below r²SCAN's, and its conduction-band bottom 0.39 eV above r²SCAN's, whose gap is 7.08 eV with the supercell's settings. Unless it is said below, a deep level stays put while those edges move, so its depth changes by that edge's shift.", "The formation energies and levels are from single points in our DFT code with r²SCAN, at the same k-point, on the structures that VASP relaxed: the perfect cell's and the defect's at charges of +1, 0 and −1, and also as the trapped electron distorts it. The elements' energies are our DFT code's too, as the chemical potentials are. The structures, the spins, the orbitals that decide which states count and the relaxation that follows a capture are VASP's. So are r²SCAN's own gap and band edges above, and the energy by which the perfect crystal traps a carrier, which therefore compares only roughly with the energies here.", "At the level (+1/0) the electron is localised on a single Ga (one with 6 F neighbours). Its energy is taken from the orbital that it fills, in the distorted cell with that orbital empty, since r²SCAN would spread it out, and moves with the conduction-band bottom from r²SCAN to HSE06. It isn't known whether the defect can turn negative, since no starting structure put a second electron into the first one's distortion.", "At a charge of +1, it has 6 F at 1.67 to 1.75 Å, where Ga had 6 F at 1.85 to 1.95 Å. At a charge of 0 the defect has the localised electron. 56% of its orbital is on one Ga, with 26% in all on three F nearby. The Ga's 6 bonds to F, of 1.85 to 2.04 Å, lengthen by between 0.06 and 0.53 Å.", "At a charge of −1 it or the atoms near it can rearrange, but the best such structure that was found misses being stable by 0.58 eV where it comes nearest: it has 3 F at 1.76 to 1.83 Å, where Ga had 6 F at 1.85 to 1.95 Å (of which 3 F are now 2.36 to 2.65 Å away), and 2 F atoms have moved 0.8 to 0.9 Å away from the defect's site.", "At a charge of 0 the defect can capture a hole from the valence-band top, which frees 6.56 eV. The atoms then move, by 5.6 amu^½ Å in mass-weighted distance, and give 2.69 eV to phonons, so the emission peaks at 3.87 eV. Of that relaxation, 0.50 eV is the correction for the cell's size, mostly for the ions' polarisation beyond it. The motion and its forces are only those within the cell. By the forces that set off that motion, the phonons' mean energy is 45 meV, and so the Huang–Rhys factor is 60. That makes the band 0.82 eV wide at half its height in the cold, and 0.98 eV at 300 K. The two states' parabolas cross 1.4 eV up, which is the classical barrier to capture without light. Any error in HSE06's gap passes into these energies. Stiff modes rule the phonons' mean energy, so the Huang–Rhys factor is a lower bound. The hole is taken from its band's edge, though by this method it first traps itself in this crystal, by 1.90 eV, which would lower the zero-phonon line by as much. In our tests in GaN, this method's emission peaks were 0.15 to 0.9 eV too low.", "By this method an electron also traps itself in the perfect crystal, by 1.27 eV, so no more than the rest of its depth binds it to the defect.", "F₂ is taken as no richer than at 1000 K and 1 bar, and all else is at 0 K. With the Fermi level less than 5.16 eV above the valence-band top its energy is below zero, so it would form until it had pushed the Fermi level back.", "Only the nearest neighbours are listed, so longer bonds may be left out. HSE06 often makes so wide a gap too narrow, by a few tenths of an eV or, in the widest, by over 2 eV, so levels may lie further from one edge or both than is given, and one just inside the true gap may be missed. The edges' error also passes into the formation energies of charged states, and of those with a shallow or localised carrier.", "The remaining notes are on the crystal's structure and ground state.", "Learned potentials relaxed some other structures of this formula and put them higher, and DFT didn't calculate them, so one may still be lower."]}, "run_times": {"this_property": ["Our DFT code, r²SCAN single point (28 atoms, 24 k-points): 24 s on 4 vCPUs (AMD EPYC).", "Our DFT code, HSE06 single point with band energies (28 atoms, 18 k-points, bands at 1 k-point): 2.1 min on 16 vCPUs (AMD EPYC).", "Our DFT code, r²SCAN single point with band energies (28 atoms, 64 k-points, bands at 4 k-points): 36 s on 4 vCPUs (AMD EPYC).", "Our DFT code, r²SCAN DFPT Γ-point phonons, permittivity and Born charges with their ground state (28 atoms, 24 k-points, further k-points of its own for the field's response): 1.9 min on 16 vCPUs (AMD EPYC).", "pydefect, finite-size charge corrections, 15 runs: 2 to 4 s each on 4 vCPUs (AMD EPYC), summing to 41 s.", "Our DFT code, r²SCAN single point, 5 runs (112 atoms, 1 k-point): from 81 s to 5.4 min (spin-polarised) on 4 vCPUs (Intel Xeon), summing to 14 min.", "Our DFT code, r²SCAN single point with band energies (28 atoms, 64 k-points, bands at 14 k-points): 1.8 min on 4 vCPUs (Intel Xeon).", "Its runs, timed or not, include those on the perfect crystal, and any on an element, but not those behind its hull of competing phases."]}}